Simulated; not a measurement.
{"formula": "Cs2KTlCl6", "space_group": "Fm-3m", "property": "spin–orbit splittings at the band edges", "method": {"name": "r²SCAN with spin–orbit coupling", "program": "dft", "known_error": "In our tests on 11 semiconductors with no atom heavier than tellurium, r²SCAN's split-off energies were typically 5% under the measured ones (in Carrier and Wei, arXiv:cond-mat/0403409), while its gaps are usually too narrow, and its spin splittings have had only one test against measurement (Sakano et al., arXiv:1205.3005)."}, "notes": ["The bands, and so the gap, were made self-consistent with spin–orbit coupling, with no atom moved.", "The crystal has an inversion, which with time reversal keeps every level twofold, so no band's spins are split.", "The remaining notes are on the crystal's structure and ground state.", "The gap of a halide in r²SCAN+rVV10 is typically 25 to 35% too narrow, by our tests."], "values": {"r²SCAN_gap_without_the_coupling_eV": 2.96, "r²SCAN_gap_with_the_coupling_eV": 2.95, "valence_top_at": "Γ", "conduction_bottom_at": "Γ", "valence_spin_splitting_meV": 0, "valence_spin_splitting_coefficient_α_eV_Å": 0, "conduction_spin_splitting_meV": 0, "conduction_spin_splitting_coefficient_α_eV_Å": 0}, "structure": {"cell": {"a": 10.98}, "sites": [["Cs", "8c", 0.25, 0.25, 0.25], ["K", "4a", 0, 0, 0], ["Tl", "4b", 0.5, 0.5, 0.5], ["Cl", "24e", 0.2652, 0, 0]], "relaxed_in": "r²SCAN+rVV10", "starting_structure": "a calculated one from the Materials Project"}, "ground_state": {"method": "r²SCAN+rVV10", "program": "dft", "energy_above_hull_meV_per_atom": 13, "magnetic_order": "none"}, "notes_on_the_results": {"notes": ["Without the coupling, the valence edge at Γ is a threefold level. With it, the second pair of levels there lies under 1 meV lower than the first, and the third 67 meV lower. The closest fit to one threefold level has a split-off energy of 67 meV. That doesn't count as a value, since without the coupling another level lies only 293 meV beyond it, and may be among those pairs.", "Without the coupling, the conduction edge isn't a threefold level that lies clear of the other bands, so it gets no split-off energy."]}, "run_times": {"this_property": ["r²SCAN single point, 2 runs (10 atoms): 5 s (3×3×3 k-mesh) and 9 s (5×5×5 k-mesh) on 4 vCPUs (Intel Xeon).", "r²SCAN single point with band energies, 2 runs (10 atoms, 3×3×3 k-mesh): 8 s (bands at 5 k-points) and 12 s (bands at 20 k-points) on 4 vCPUs (Intel Xeon).", "r²SCAN+SOC single point with band energies (10 atoms, 3×3×3 k-mesh, with a search for the band edges over many further k-points): 9 s on 16 vCPUs (Intel Xeon).", "Together these used 4.7 vCPU-minutes."]}}